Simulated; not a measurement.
{"formula": "Cu3SnS4", "space_group": "I-42m", "property": "optical response and colour of a metal", "method": {"name": "r²SCAN", "program": "dft", "known_error": "In our tests on 21 metals, its reflectance near 633 nm missed the measured one by 4 percentage points in the median, but by 19 to 28 in copper, TiN and AuAl₂, and in an earlier test by 38 in VN."}, "notes": ["The spectrum is that of independent particles, without local fields or spin–orbit coupling. The free electrons' damping isn't calculated, but taken as 0.1 eV. The transitions between bands are smeared by 0.1 eV, and their lifetimes, which would smooth peaks and dips, are left out.", "A reflectance is a flat surface's at normal incidence, and the colour is that of its mirror reflection in daylight. They and ε are means over polarisations. The film is free-standing and has that mean ε, and the sunlight is AM1.5G. The sphere is far smaller than the wavelength, and a value for a range is a mean over photon energy.", "r²SCAN puts the filled d bands of Cu too high, so any transitions from them begin too low, in a true metal by some tenths of an eV.", "The lowest plasmon is taken as the first energy at which ε₁ rises through zero with an ε₂ under 2, or under 5 if that zero is sharp. The strongest peak of energy loss can lie far higher."], "values": {"unscreened_plasma_energy_of_free_electrons_eV": 2.93, "polarisation_of_plasmon_and_onset": "none, as they are those of the mean ε", "lowest_plasmon_eV": 1.26, "interband_onset_eV": null, "width_of_clear_window_above_plasmon_eV": 0.34, "reflectance_percent": {"450 nm": 21, "550 nm": 22, "633 nm": 23, "650 nm": 23}, "permittivity_at_633_nm": {"ε1": 5.8, "ε2": 4.1}, "interband_ε2": {"0.5 eV": 20, "0.75 eV": 4.7, "1 eV": 2.2, "1.25 eV": 0.81, "1.5 eV": 0.64, "2 eV": 4.1, "3 eV": 3.6, "5 eV": 6.9}, "colour_CIELAB": {"L*": 54, "a*": 2, "b*": 2, "C*": 3}, "sunlight_absorbed_by_an_opaque_piece_percent": 69, "daylight_through_a_10_nm_film_percent": 65, "width_of_hyperbolic_range_eV": 0.0, "absorption_of_a_small_sphere_in_water_um2_per_um3": {"400 to 700 nm": 10, "700 to 1350 nm": 15}, "mean_interband_ε2_from_800_to_2500_nm": 3.9}, "structure": {"cell": {"a": 5.341, "c": 10.765}, "sites": [["Cu", "2a", 0, 0, 0], ["Cu", "4d", 0, 0.5, 0.25], ["Sn", "2b", 0, 0, 0.5], ["S", "8i", 0.2367, 0.2367, 0.1315]], "relaxed_in": "r²SCAN", "starting_structure": "a calculated one from the Alexandria database"}, "ground_state": {"method": "r²SCAN", "program": "dft", "energy_above_hull_meV_per_atom": 0, "magnetic_order": "none"}, "notes_on_the_results": {"notes": ["With the transitions between bands, the lowest plasmon lies at 1.26 eV, where the mean ε₁ rises through zero and ε₂, with the free electrons' part, is 1.2. By axis, the lowest plasmons are: 1.27 eV across c and 1.25 eV along c.", "Up to 8 eV, the mean ε₂ of the transitions between bands has local peaks of 4.0 at 2.1 eV and 8.4 at 5.7 eV. It is already over 1 at 0.3 eV, the lowest energy that is looked at, so no onset is given. But it falls under 1 higher up. Counting only energies below 5 eV, it stays there longest from 1.21 eV, and that stretch ends at 1.60 eV. It stays under 1 from the plasmon up to 1.60 eV, which is a clear window of 0.34 eV.", "Between 0.5 and 5 eV, a small sphere of it in water absorbs with its most prominent peak at 1.09 eV, where its cross-section for each volume is 48 μm² per μm³ and ε is −3.0 + 2.3i. The sphere's plasmon needs ε₁ near −3.5 and a small ε₂."]}, "run_times": {"this_property": ["r²SCAN single point with independent-particle optics (8 atoms, 392 k-points, 196-point k-mesh for the optics, 93 bands, k·p interpolation between the k-points): 61 s on 4 vCPUs (AMD EPYC)."]}}